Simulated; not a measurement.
{"formula": "BaGeF6", "space_group": "R-3m", "property": "point defect", "of": {"defect": "S on F's site"}, "method": {"name": "r²SCAN supercell at one k-point, searched from several starting structures in PBEsol, corrected for its size, and set against HSE06's band edges", "program": "VASP 6.6.1, with our DFT code for the band edges and the permittivity, and pydefect 0.10.1 for the correction", "known_error": "Twenty-four acceptors' levels were 0.26 eV from measured ones on average, and mostly too deep; formation energies were 0.5 eV off for Schottky and Frenkel pairs, nearly all in halides, and a like calculation of neutral oxygen vacancies was 0.8 eV off."}, "notes": ["Charges from +3 to −1 were calculated, in a supercell of 64 atoms whose images lie 9.7 Å apart. There, at one mean-value k-point, away from Γ, VASP relaxed 16 defect structures with PBEsol, and then, with r²SCAN, the best at each charge that the defect held. A relaxation stops, often at its first step in the second functional, once it is predicted to gain under 4 meV more in the first or 8 meV in the second, and that gain is counted. One that runs out of steps may have up to 50 meV left. The size correction (after Kumagai and Oba) uses a static permittivity of 7.4 to 7.7 by axis.", "Only the nearest neighbours are listed, so longer bonds may be left out.", "The remaining notes are on the crystal's structure and ground state.", "The gap of a halide in r²SCAN is typically 25 to 35% too narrow, by our tests."], "caution": "Some of these results are doubtful; see the notes after them.", "values": {"stable_charges": null, "transition_levels": null, "formation_energy_with_fermi_level_at_valence_band_top_eV": null, "formation_energy_with_fermi_level_in_mid_gap_eV": null}, "structure": {"cell": {"a": 7.341, "c": 7.107}, "sites": [["Ba", "3a", 0, 0, 0], ["Ge", "3b", 0, 0, 0.5], ["F", "18h", 0.1137, 0.8863, 0.6515]], "relaxed_in": "r²SCAN", "starting_structure": "a measured one from the Crystallography Open Database"}, "ground_state": {"method": "r²SCAN", "program": "our DFT code", "energy_above_hull_meV_per_atom": 0, "magnetic_order": "none"}, "notes_on_the_results": {"notes": ["The band edges are HSE06's, by our DFT code, 8.6 eV apart. Aligned by the mean electrostatic potential, HSE06's valence-band top lies 1.14 eV below r²SCAN's, and its conduction-band bottom 0.42 eV above r²SCAN's, whose gap is 7.00 eV with the supercell's settings. Unless it is said below, a deep level stays put while those edges move, so its depth changes by that edge's shift.", "The defect's levels aren't settled, since at a charge of +2 the whole cell rearranged. Started from the same rearrangement, the perfect supercell gains nothing that matters in PBEsol, so the rearrangement is the defect's own, and reaches too far for this cell.", "The study goes on without counting those runs of the defect, so none of the numbers below is settled. That leaves no calculated state at a charge of +2, though one there may be stable. It may lie far lower, so any formation energy below may be far too high, and any charge beyond those that were calculated is a guess. As the Fermi level rises through the gap, the defect's charge goes from +3 to +1, then 0, then −1. (+3/+1) isn't settled: at a charge of +2, a state that holds its electron may be missing. Whatever that state's energy, the charges +3 and +1 cross 2.14 eV above the valence-band top and 6.43 eV below the conduction-band bottom. The charge of +1 may not be stable at all, since the state at a charge of +2 may lie lower. (+1/0) lies 3.19 eV above the valence-band top and 5.37 eV below the conduction-band bottom. (0/−1) lies 5.22 eV above the valence-band top and 3.34 eV below the conduction-band bottom. A missing state could only deepen the acceptor level.", "At a charge of −1, it has 1 Ge at 2.11 Å and 2 Ba at 2.88 to 2.91 Å, where F had 1 Ge at 1.80 Å and 2 Ba at 2.79 to 2.87 Å. At a charge of 0, with one unpaired electron and 83% of the atoms' spin on one S, it has 1 Ge at 2.20 Å and 2 Ba at 2.97 to 3.03 Å, where F had 1 Ge at 1.80 Å and 2 Ba at 2.79 to 2.87 Å, and lies 0.3 Å off the site. At a charge of +1, it has 1 F at 1.71 Å, where F had 1 Ge at 1.80 Å (of which 1 Ge is now 2.28 Å away), and lies 0.4 Å off the site, and one F atom has moved 0.9 Å towards the defect's site. At a charge of +3, it has 2 F at 1.63 Å, where F had 1 Ge at 1.80 Å (of which 1 Ge is now 2.57 Å away), and lies 1.1 Å off the site, and 2 F atoms have moved 1.4 Å towards the defect's site.", "Formation energy, not settled: 2.51 eV with the Fermi level in mid-gap (−4.95 eV at the valence-band top and −0.83 eV at the conduction-band bottom), under the conditions of growth that favour the defect most, with chemical potentials, counted from the elements at 0 K, of 0.00 eV for S and −3.30 eV for F, in equilibrium with elemental S, solid BaF₂ from the Materials Project and solid GeS₂ from the Materials Project. Where the energy is below zero, the defect would form until it had moved the Fermi level.", "At a charge of −1 the defect can capture a hole from the valence-band top, which frees 5.22 eV. Its luminescence isn't settled, since its levels aren't, so these numbers are only for information. The atoms then move, by 6.5 amu^½ Å in mass-weighted distance, and give 1.43 eV to phonons, so the emission peaks at 3.80 eV. Of that relaxation, 0.63 eV is the correction for the cell's size, mostly for the ions' polarisation beyond it. The motion and its forces are only those within the cell. By the forces that set off that motion, the phonons' mean energy is 44 meV, and so the Huang–Rhys factor is 33. That makes the band 0.59 eV wide at half its height in the cold, and 0.71 eV at 300 K. The two states' parabolas cross 2.5 eV up, which is the classical barrier to capture without light. Any error in HSE06's gap passes into these energies.", "At a charge of +3 and +2 at least one starting structure didn't settle, or rearranged the whole cell, and is left out.", "These further numbers aren't settled. A state at a charge of +2 isn't counted, since the whole cell rearranged. If it is counted, then by r²SCAN's own states, at +3, +2, +1, 0 and −1, (+3/+2) lies 1.87 eV above the valence-band top, and (+2/+1) lies 2.40 eV above the valence-band top."]}, "run_times": {"this_property": ["Our DFT code, r²SCAN single point (8 atoms, 100 k-points): 8 s on 4 vCPUs (AMD EPYC).", "Our DFT code, HSE06 single point (8 atoms, 54 k-points): 12 s on 16 vCPUs (AMD EPYC).", "Our DFT code, r²SCAN single point with band energies (8 atoms, 160 k-points, bands at 4 k-points): 9 s on 4 vCPUs (AMD EPYC).", "Our DFT code, r²SCAN DFPT Γ-point phonons, permittivity and Born charges with their ground state (8 atoms, 100 k-points, further k-points of its own for the field's response): 12 s on 16 vCPUs (AMD EPYC).", "pydefect, finite-size charge corrections, 18 runs: 2 to 3 s each on 4 vCPUs (AMD EPYC), summing to 51 s.", "Its runs, timed or not, include those on the perfect crystal, and any on an element, but not those behind its hull of competing phases."]}}